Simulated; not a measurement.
{"formula": "CuInSe2", "space_group": "I-42d", "property": "a U for most anions' p and metals' d shells, and the gap", "method": {"name": "ACBN0, starting from the crystal as relaxed in HSE06", "program": "Octopus 16.4; Quantum ESPRESSO 7.5", "run_in": "PBEsol+U by ACBN0", "as_run": ["Octopus calculated a U, less its J, for each shell below, from its own orbitals and occupations by ACBN0, self-consistently in PBEsol, without spin or spin–orbit coupling and with no atom moved."], "by_quantity": ["band gap: PBEsol with ACBN0's U's"], "in_general": "ACBN0 gives most anions' p shells and most metals' filled or filling d shells a U, from their Hartree–Fock energy, self-consistently in PBEsol without spin–orbit coupling. Its orbitals aren't orthogonalised, which can change gaps by 1 eV. A magnet starts from its ground state's order, and its orbitals' states aren't searched. On 67 crystals, four magnetic, our tests missed measured gaps by 0.5 eV on average, and by up to 2.4. Octopus calculates the U's and the bands, and Quantum ESPRESSO checks the gap with the same U's. Our own scripts read the gaps from them."}, "notes": ["Octopus calculated a U, less its J, for each shell below, from its own orbitals and occupations by ACBN0, self-consistently in PBEsol, without spin or spin–orbit coupling and with no atom moved.", "Hubbard U: Cu 3d 5.31, In 4d 16.00 and Se 4p 2.48 eV. No other shell gets one. A state counts towards a U by its share on that shell, so the U is smaller, often by half, where the shell's band mixes with another.", "The band edges were sought on the k-mesh, and at the ground state's own edges and nearest valleys."], "structure": {"cell": {"a": 5.827, "c": 11.725}, "sites": [["Cu", "4a", 0, 0, 0], ["In", "4b", 0, 0, 0.5], ["Se", "8d", 0.227, 0.25, 0.125]], "relaxed_in": "HSE06", "starting_structure": "a measured one from the Crystallography Open Database"}, "values": {"band_gap_by_ACBN0_in_eV": 0.42, "mean_U_of_the_most_electronegative_anion's_p_shell_by_ACBN0_in_eV": 2.5}, "notes_on_the_results": {"notes": ["Band gap: those U's give 0.42 eV (Quantum ESPRESSO, which checks it, gives 0.45 eV). It is direct. In plain PBEsol, on the same structure, there is no gap."]}, "run_times": {"this_calculation": ["Octopus, PBEsol ACBN0 self-consistent DFT+U ground state with a second run without U (8 atoms, 32 k-points, 42×34×42 real-space grid): 23 min on 16 vCPUs (Intel Xeon)."]}}